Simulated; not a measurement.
{"fragment": "CoF2", "formula": "CoF2", "face": "CoSi₂(111)", "about": "Part of a network of reactions for the thermal atomic layer deposition of CoSi2 on itself. The slab was cut from the crystal at rev-vdW-DF2's lattice (a = 5.349 Å), and is 10.7 Å thick, with its lowest 50% of atoms held and Si outermost. In rev-vdW-DF2 it had the lowest surface energy of 18 endings of 9 low-index faces that aren't polar, each in its smallest cell, at chemical potentials midway between those of the film's equilibria with its two neighbouring solids. In rev-vdW-DF2's tests of this slab with Cl, CO and an adatom, a finer k-mesh than the energies' moved an energy of adsorption by up to 0.02 eV (1.6%), a wider cell (where the site was the same) by 0.01 eV (1.2%), and more held layers by 0.09 eV (7.5%), where the percentages are of those energies' mean size.", "method": "Plane-wave PAW DFT. rev-vdW-DF2 made the structures and vibrations, from starts that learned potentials proposed, and r²SCAN+rVV10, optB88-vdW and RPBE are single points on those structures. optB88-vdW is close kin to rev-vdW-DF2, so their agreement shows little, and RPBE has no dispersion, so it binds large fragments too weakly. A star marks what is adsorbed. Each fragment is alone in its cell on a clean face, where a film that grows is crowded and rough. Energies are electronic, with no zero-point energy unless they say so. The slab is Co36Si72, with its lowest 54 atoms held, in a cell of 1.12 nm² by 27.5 Å, with a dipole correction. Its k-mesh is 2×2 shifted for structures and 3×3 shifted for energies, which are extrapolated from a Gaussian smearing of 0.2 eV. Each energy had a search for lower electronic states. rev-vdW-DF2's also tested for a magnet, and the other methods have spin only where it found one. Free molecules and solids were relaxed in rev-vdW-DF2 too, in cells and meshes of their own, and each method has one cutoff for them and the slab. Atoms count as bonded within 1.22 times the sum of their covalent radii plus 0.1 Å, and hollows of different stacking aren't told apart. Wavenumbers are with the slab held still, so by the reduced mass the stretch of a bond to one of its atoms is too low, by up to about half where that atom is much the lighter.", "search": "The learned potential PET-MAD relaxed 112 starts, which were made by docking it at random sites. It then tried 64 changes to the lowest. Another learned potential relaxed 144 more starts. DFT relaxed 3 of the proposed structures.", "known_errors": ["Against 9 binding energies of H, O and small molecules on Ru, Rh and Ir, derived from measurements, the mean absolute error was 0.33 eV (29% of the mean size) in rev-vdW-DF2, 0.49 (43%) in r²SCAN+rVV10, 0.33 (29%) in optB88-vdW and 0.29 (25%) in RPBE. In rev-vdW-DF2, all of them were too strong. RPBE's error is mostly that of NH₃ and two alkanes, which it binds too weakly or not at all. In rev-vdW-DF2, 7 differences between them of over 0.2 eV (0.61 on average) were 25% off, and 100% had the right sign. So rev-vdW-DF2 missed our pass mark (0.2 eV and 25%, with differences under 50% off and 85% right in sign). Trends between faces are barely tested. No measured case had a halogen, a precursor or a large ligand, or was on Mo or a compound.", "In all 26 whole reactions that were checked against tabulated enthalpies (of metal halides, carbonyls and RuO₄), all four methods put the way from the gaseous precursor to the film too far uphill, by a mean 1.6 to 1.9 eV a molecule (47% to 57% of the mean size). Their spread doesn't show this error, and how it's shared among the steps is unknown.", "A random 75 early fragments were searched again, about three times as hard and from another seed. In rev-vdW-DF2 that found a state over 0.1 eV lower (3% of a mean formation energy) in 6 of them, by at most 0.8 eV. The larger ones among them had had about 50 to 65 starts on PET-MAD, where later ones have 112."], "first_starts_that_became_something_else_on_PET-MAD": {"CoF* + F*": 15, "Co* + 2 F*": 2}, "adsorption_energy_eV": {"reaction": "CoF2(g) → CoF2*", "unpaired_electrons_in_the_gas": 3, "rev-vdW-DF2": -2.96, "r²SCAN+rVV10": -3.14, "optB88-vdW": -2.98, "RPBE": -2.16, "range": "0.98 eV, 35% of their mean size (0.18 eV without RPBE)", "signs": "agree"}, "formation_energy_eV": {"reaction": "Co(solid) + 2 HF(g) → CoF2* + H2(g)", "rev-vdW-DF2": -0.48, "r²SCAN+rVV10": -1.21, "optB88-vdW": -0.74, "RPBE": -0.27, "range": "0.94 eV, 139% of their mean size (0.73 eV without RPBE)", "signs": "agree"}, "desorption": {"about": "Whole, by detailed balance with an ideal gas, assuming that every collision sticks with no barrier, on 15 sites a nm². It may react sooner. The adsorbate's atoms vibrate harmonically on a rigid slab, with imaginary modes and those under 50 cm⁻¹ raised to that, which understates the entropy of what is loosely bound.", "°C": [200, 300, 400], "rev-vdW-DF2_zero_point_change_on_adsorbing_eV": 0.02, "free_energy_of_adsorption_at_10_Pa_eV": {"rev-vdW-DF2": [-1.68, -1.42, -1.17], "r²SCAN+rVV10": [-1.87, -1.61, -1.35], "optB88-vdW": [-1.71, -1.45, -1.2], "RPBE": [-0.89, -0.63, -0.38]}, "log10_rate_constant_per_s": {"rev-vdW-DF2": [-14.0, -8.7, -4.9], "r²SCAN+rVV10": [-16.0, -10.3, -6.3], "optB88-vdW": [-14.3, -8.9, -5.1], "RPBE": [-5.5, -1.7, 1.0], "range": [10.5, 8.6, 7.3], "range_without_RPBE": [2.0, 1.6, 1.4]}}, "in_rev-vdW-DF2": {"bonded": "Co to 1 Co and 1 Si; F to 1 Si (×2)", "bonds_to_the_slab_Å": {"Co1–Si(s)": [2.3], "Co1–Co(s)": [2.39], "F2–Si(s)": [1.73], "F3–Si(s)": [1.73]}, "own_bonds_Å": {"Co1–F2": 2.11, "Co1–F3": 2.11}, "bader_charge_e": -1.19, "bader_charges_e": {"Co1": 0.52, "F2": -0.85, "F3": -0.85}, "work_function_eV": {"clean": 5.15, "with_it": 4.87}, "d_band_centre_of_the_bonded_atoms_when_clean_eV": -1.26, "moment_of_the_cell_μB": 2.11, "largest_move_of_a_slab_atom_Å": 0.08, "wavenumbers_cm-1": "84 109 124 137 185 212 217 434 443", "structure_Å": "Co1 0.00 0.00 1.58; F2 1.97 -0.73 1.75; F3 0.36 2.07 1.75; Co(s) 0.41 0.24 -0.76; Si(s) -1.50 -0.87 0.06; Si(s) 2.29 -0.87 0.05; Si(s) 0.40 2.42 0.06"}, "doubts": ["Some of these results are doubtful; see the notes after them."], "notes_on_the_results": {"doubts": ["In DFT 2 of its 3 starts didn't stay whole, and the lowest of those became Co* + 2 F*, so this minimum may be a high and short-lived one, whose energy is no guide to how strongly the face binds it."]}, "run_times": ["a search for a fragment's poses with the learned potential PET-MAD (111 atoms): 716 s on 16 vCPUs (Intel Xeon).", "relaxations with a learned potential, and not DFT (111 atoms): 16 s on one shared H100.", "rev-vdW-DF2 relaxation of a slab, 4 runs (108 to 111 atoms): 32 to 606 s each on 16 vCPUs (AMD EPYC, Intel Xeon).", "rev-vdW-DF2 single point on a slab, with a search for lower electronic states, 2 runs (108 atoms): 19 to 245 s each on 16 vCPUs (AMD EPYC).", "r²SCAN+rVV10 single point on a slab, with a search for lower electronic states (108 atoms): 115 s on 16 vCPUs (AMD EPYC).", "optB88-vdW single point on a slab, with a search for lower electronic states (108 atoms): 45 s on 16 vCPUs (AMD EPYC).", "RPBE single point on a slab, with a search for lower electronic states (108 atoms): 34 s on 16 vCPUs (AMD EPYC).", "rev-vdW-DF2 single point on a slab, with a search for lower electronic states (111 atoms): 642 s on 32 vCPUs (Intel Xeon).", "rev-vdW-DF2 force constants of an adsorbate by finite differences in the DFT code (111 atoms): 690 s on 16 vCPUs (Intel Xeon).", "r²SCAN+rVV10 single point on a slab, with a search for lower electronic states (111 atoms): 683 s on 32 vCPUs (Intel Xeon).", "optB88-vdW single point on a slab, with a search for lower electronic states (111 atoms): 152 s on 32 vCPUs (AMD EPYC).", "RPBE single point on a slab, with a search for lower electronic states (111 atoms): 153 s on 32 vCPUs (AMD EPYC)."]}